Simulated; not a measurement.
{"formula": "Cu2InGaS4", "space_group": "I-4", "property": "point defect", "of": {"defect": "In on Cu's site", "site": ["Cu", "2c", 0, 0.5, 0.25]}, "method": {"name": "r²SCAN supercell at one k-point, searched from several starting structures in PBEsol, corrected for its size, and set against HSE06's band edges", "program": "VASP 6.6.1, with our DFT code for the band edges and the permittivity, and pydefect 0.10.1 for the correction", "known_error": "This sort of defect wasn't checked systematically, but donors' levels deeper than 0.1 eV were 0.4 eV from measured ones on average, and anion vacancies' 0.6 eV; formation energies were 0.5 eV off for Schottky and Frenkel pairs, nearly all in halides, and a like calculation of neutral oxygen vacancies was 0.8 eV off."}, "notes": ["Only the nearest neighbours are listed, so longer bonds may be left out.", "The remaining notes are on the crystal's structure and ground state.", "r²SCAN puts Cu's and Ag's filled d levels too high, so such a compound's gap is typically 0.6 to 1.1 eV too narrow, and can close."], "caution": "Some of these results are doubtful; see the notes after them.", "structure": {"cell": {"a": 5.416, "c": 10.839}, "sites": [["Cu", "2a", 0, 0, 0], ["Cu", "2c", 0, 0.5, 0.25], ["In", "2b", 0, 0, 0.5], ["Ga", "2d", 0, 0.5, 0.75], ["S", "8g", 0.2342, 0.2363, 0.8685]], "relaxed_in": "r²SCAN", "starting_structure": "a calculated one from the Open Quantum Materials Database"}, "values": {"host_band_gap_eV": 1.67, "stable_charges": null, "transition_levels": [{"charges": "+2/+1", "above_valence_band_eV": null, "below_conduction_band_eV": null}, {"charges": "+1/0", "above_valence_band_eV": null, "below_conduction_band_eV": null}], "formation_energy_with_fermi_level_at_valence_band_top_eV": {"+2": -0.67, "+1": null, "0": 1.93, "-1": 4.04, "-2": 6.05}, "formation_energy_with_fermi_level_in_mid_gap_eV": null, "growth_for_these_energies": {"favours_the_defect": "most", "chemical_potentials_from_elements_at_0_K_eV": {"In": -0.25, "Cu": 0.0}, "in_equilibrium_with": ["solid CuGaS₂ from the Materials Project", "solid InS from the Materials Project"]}, "opposite_growth": {"chemical_potentials_from_elements_at_0_K_eV": {"In": -1.24, "Cu": 0.0}, "in_equilibrium_with": ["solid CuInS₂ from the Materials Project", "solid Cu₂GaS₃ from Alexandria"], "adds_to_formation_energy_eV": 1.0}, "unpaired_electrons": {"+2": 0, "+1": 1, "0": 0}}, "ground_state": {"method": "r²SCAN", "program": "our DFT code", "energy_above_hull_meV_per_atom": 4, "magnetic_order": "none"}, "notes_on_the_results": {"notes": ["Charges from +2 to −2 were calculated, in a supercell of 48 atoms whose images lie 10.1 Å apart. There, at one mean-value k-point, away from Γ, VASP relaxed 19 defect structures with PBEsol, and then, with r²SCAN, the best at each charge that the defect held. A relaxation stops, often at its first step in the second functional, once it is predicted to gain under 4 meV more in the first or 8 meV in the second, and that gain is counted. One that runs out of steps may have up to 50 meV left. The size correction (after Kumagai and Oba) uses a static permittivity of 10.3 to 10.9 by axis. Of two sites it is on the one that is lowest at a charge of +2, by 0.05 eV in PBEsol. Its other charges were started only there, and on another site its levels may differ.", "Aligned by the mean electrostatic potential, HSE06's valence-band top lies 0.71 eV below r²SCAN's, and its conduction-band bottom 0.15 eV above r²SCAN's, whose gap is 0.81 eV with the supercell's settings. Unless it is said below, a deep level stays put while those edges move, so its depth changes by that edge's shift.", "The charges' crossing (+2/0) lies 1.30 eV above the valence-band top. No negative state was found to be stable in the gap (though the crossing (0/−1) lies only 0.43 eV inside the conduction band).", "At a charge of +2, it has 4 S at 2.49 Å, where Cu had 4 S at 2.32 Å. At a charge of 0, it has 4 S at 2.64 to 3.10 Å and 1 In at 3.03 Å, where Cu had 4 S at 2.32 Å, and lies 0.6 Å off the site, and one S atom has moved 1.2 Å away from the defect's site. At a charge of +1 the defect has the localised electron. 35% of its orbital is on one In, with 44% in all on four S nearby. The In's 4 bonds to S, of 2.49 Å, lengthen by 0.16 Å.", "At a charge of −2 it or the atoms near it can rearrange, but the best such structure that was found misses being stable by 0.77 eV where it comes nearest: it has 4 S at 2.74 to 3.02 Å, 2 In at 2.91 to 3.22 Å and 1 Ga at 3.21 Å, where Cu had 4 S at 2.32 Å, and lies 1.0 Å off the site, and one S atom has moved 1.5 Å away from the defect's site.", "These energies put the crystal 4 meV per atom above its competing phases of other formulas, which is within the functional's error, so it is taken as level with them, which narrows the chemical potentials' range or fixes them.", "The following capture's numbers are only for information, and aren't settled, since the energy of one of its two charges isn't. At a charge of +1 the defect can capture a hole from the valence-band top, which frees 1.20 eV. The atoms then move, by 2.7 amu^½ Å in mass-weighted distance, and give 0.58 eV to phonons, so the emission peaks at 0.62 eV. Of that relaxation, 0.08 eV is the correction for the cell's size, mostly for the ions' polarisation beyond it. The motion and its forces are only those within the cell. By the forces that set off that motion, the phonons' mean energy is 31 meV, and so the Huang–Rhys factor is 19. That makes the band 0.31 eV wide at half its height in the cold, and 0.43 eV at 300 K. The two states' parabolas cross 0.16 eV up, which is the classical barrier to capture without light. Any error in HSE06's gap passes into these energies.", "At a charge of +1 the electron is loosely trapped. In our tests such ones came out up to 1.1 eV deeper than in HSE06, so that charge's energy and levels aren't settled. That charge may be the lowest in mid-gap, so the energy there isn't settled.", "These numbers aren't settled, and are only for information. The charges that came out stable are +2, +1 and 0. With the Fermi level at the valence-band top, the formation energy came out at 0.54 eV at a charge of +1. A localised carrier's energy is from an orbital of the distorted cell without it, and moves with its band edge from r²SCAN to HSE06. Counted from the valence-band top, the runs put the level (+2/+1) at 1.20 eV and the level (+1/0) at 1.40 eV. In mid-gap the formation energy came out at 1.00 eV.", "With the Fermi level less than 0.33 eV above the valence-band top its energy is below zero, so it would form until it had pushed the Fermi level back."]}, "run_times": {"this_property": ["Our DFT code, r²SCAN single point (8 atoms, 75 k-points): 11 s on 4 vCPUs (AMD EPYC).", "Our DFT code, HSE06 single point (8 atoms, 5×5×5 k-mesh): 37 s on 16 vCPUs (AMD EPYC).", "Our DFT code, r²SCAN single point with band energies (8 atoms, 128 k-points, bands at 4 k-points): 14 s on 4 vCPUs (AMD EPYC).", "Our DFT code, r²SCAN DFPT Γ-point phonons, permittivity and Born charges with their ground state (8 atoms, 245 k-points, further k-points of its own for the field's response): 67 s on 16 vCPUs (AMD EPYC).", "pydefect, finite-size charge corrections, 23 runs: 2 to 4 s each on 4 vCPUs, summing to 66 s.", "Its runs, timed or not, include those on the perfect crystal, and any on an element, but not those behind its hull of competing phases."]}}